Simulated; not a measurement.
{"formula": "SiC", "space_group": "R3m", "property": "point defect", "of": {"defect": "B on Si's site", "site": ["Si", "3a", 0, 0, 0.4445]}, "method": {"name": "r²SCAN supercell at one k-point, searched from several starting structures in PBEsol, corrected for its size, and set against HSE06's band edges", "program": "VASP 6.6.1, with our DFT code for the band edges and the permittivity, and pydefect 0.10.1 for the correction", "known_error": "Twenty-four acceptors' levels were 0.26 eV from measured ones on average, and mostly too deep, and localised holes were up to 0.8 eV too deep; formation energies were 0.5 eV off for Schottky and Frenkel pairs, nearly all in halides, and a like calculation of neutral oxygen vacancies was 0.8 eV off."}, "notes": ["Charges from +1 to −1 were calculated, in a supercell of 162 atoms whose images lie 9.2 Å apart. There, at one mean-value k-point, away from Γ, VASP relaxed ten defect structures with PBEsol, and then, with r²SCAN, the best at each charge that the defect held. A relaxation stops, often at its first step in the second functional, once it is predicted to gain under 4 meV more in the first or 8 meV in the second, and that gain is counted. One that runs out of steps may have up to 50 meV left. The size correction (after Kumagai and Oba) uses a static permittivity of 9.8 to 10.3 by axis. Of three sites it is on the one that is lowest at a charge of −1, by 0.02 and 0.07 eV in PBEsol. Its other charges were started only there, and on another site its levels may differ. Of the nine sites that Si has, only three were calculated.", "The remaining notes are on the crystal's structure and ground state.", "The gap in r²SCAN is typically 20 to 30% too narrow, by our tests."], "caution": "Some of these results are doubtful; see the notes after them.", "structure": {"cell": {"a": 3.078, "c": 68.004}, "sites": [["Si", "3a", 0, 0, 0], ["Si", "3a", 0, 0, 0.0741], ["Si", "3a", 0, 0, 0.1482], ["Si", "3a", 0, 0, 0.2223], ["Si", "3a", 0, 0, 0.2963], ["Si", "3a", 0, 0, 0.4445], ["Si", "3a", 0, 0, 0.5926], ["Si", "3a", 0, 0, 0.7037], ["Si", "3a", 0, 0, 0.8519], ["C", "3a", 0, 0, 0.0278], ["C", "3a", 0, 0, 0.1019], ["C", "3a", 0, 0, 0.1759], ["C", "3a", 0, 0, 0.25], ["C", "3a", 0, 0, 0.3241], ["C", "3a", 0, 0, 0.4723], ["C", "3a", 0, 0, 0.6205], ["C", "3a", 0, 0, 0.7316], ["C", "3a", 0, 0, 0.8797]], "relaxed_in": "r²SCAN", "starting_structure": "a measured one from the Crystallography Open Database"}, "values": {"host_band_gap_eV": 2.92, "stable_charges": [0, -1], "further_charges_may_be_stable": true, "transition_levels": [{"charges": "0/-1", "above_valence_band_eV": 0.55, "below_conduction_band_eV": 2.37, "kind": "hole localised at the defect"}], "formation_energy_with_fermi_level_at_valence_band_top_eV": {"0": 2.43, "-1": 2.97}, "formation_energy_with_fermi_level_in_mid_gap_eV": 1.51, "growth_for_these_energies": {"favours_the_defect": "most", "chemical_potentials_from_elements_at_0_K_eV": {"B": -0.16, "Si": -0.6}, "in_equilibrium_with": ["elemental C", "solid B₄C from the Materials Project"]}, "unpaired_electrons": {"0": 1, "-1": 0}}, "measured": ["Measured on SiC (4H, P63mc): defect level above the valence band 285 meV (for B, 300 K, acceptor).", "Measured on SiC (phase not stated): defect level above the valence band 0.3 eV (for B, acceptor, approximate).", "Measured on SiC (6H, P63mc): defect level above the valence band 0.73 eV (for B, acceptor, optical ionisation energy).", "Measured on SiC (6H, P63mc): defect level above the valence band 0.73 eV (for B, deep boron acceptor, optical ionisation energy)."], "ground_state": {"method": "r²SCAN", "program": "our DFT code", "energy_above_hull_meV_per_atom": 0, "magnetic_order": "none"}, "notes_on_the_results": {"notes": ["Aligned by the mean electrostatic potential, HSE06's valence-band top lies 0.49 eV below r²SCAN's, and its conduction-band bottom 0.03 eV above r²SCAN's, whose gap is 2.40 eV with the supercell's settings. Unless it is said below, a deep level stays put while those edges move, so its depth changes by that edge's shift.", "At the level (0/−1) the hole is localised on and around one C (one with 1 B and 3 Si neighbours). Its energy is taken from the orbital that it empties, in the distorted cell with that orbital filled, since r²SCAN would spread it out, and moves with the valence-band top from r²SCAN to HSE06. In our tests holes that spread this far over their neighbours came out 0.2 to 0.3 eV too deep in a cell of the usual size. It isn't known whether the defect can turn positive, since no starting structure put a second hole into the first one's distortion.", "At a charge of −1, it has 4 C at 1.76 Å, where Si had 4 C at 1.89 Å. At a charge of 0 the defect has the localised hole. 19% of its orbital is on one C, with 24% in all on three more C nearby. The first C's bond to B, of 1.76 Å, lengthens by 0.16 Å, and its 3 bonds to Si, of 1.89 Å, hardly change.", "The following capture's numbers are only for information, and aren't settled, since the carrier is loosely trapped, and in GaN such a one's emission came out 0.8 eV too low. At a charge of 0 the defect can capture an electron from the conduction-band bottom, which frees 2.37 eV. The atoms then move, by 0.7 amu^½ Å in mass-weighted distance, and give 0.32 eV to phonons, so the emission peaks at 2.05 eV. Of that relaxation, 0.04 eV is the correction for the cell's size, mostly for the ions' polarisation beyond it. The motion and its forces are only those within the cell. By the forces that set off that motion, the phonons' mean energy is 92 meV, and so the Huang–Rhys factor is 3.4. That makes the band 0.40 eV wide at half its height in the cold, and 0.41 eV at 300 K. The two states' parabolas cross 3.3 eV up, which is the classical barrier to capture without light. Any error in HSE06's gap passes into these energies.", "Only the nearest neighbours are listed, so longer bonds may be left out. HSE06 often makes so wide a gap too narrow, by a few tenths of an eV or, in the widest, by over 2 eV, so levels may lie further from one edge or both than is given, and one just inside the true gap may be missed. The edges' error also passes into the formation energies of charged states, and of those with a shallow or localised carrier."]}, "run_times": {"this_property": ["Our DFT code, r²SCAN single point (18 atoms, 64 k-points): 4 s on 4 vCPUs (Intel Xeon 6975P-C).", "Our DFT code, HSE06 single point with band energies (18 atoms, 64 k-points, bands at 2 k-points): 58 s on 16 vCPUs (Intel Xeon).", "Our DFT code, r²SCAN single point with band energies (18 atoms, 100 k-points, bands at 4 k-points): 8 s on 4 vCPUs (AMD EPYC).", "Our DFT code, r²SCAN DFPT Γ-point phonons, permittivity and Born charges with their ground state (18 atoms, 64 k-points, further k-points of its own for the field's response): 91 s on 4 vCPUs (Intel Xeon 6975P-C).", "pydefect, finite-size charge corrections, 13 runs: 2 to 7 s each on 4 vCPUs, summing to 43 s.", "Its runs, timed or not, include those on the perfect crystal, and any on an element, but not those behind its hull of competing phases."]}}